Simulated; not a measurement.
{"formula": "Ni5Rh2Pt2", "space_group": "C2/m", "property": "magnetocrystalline anisotropy and orbital moments", "method": {"name": "r²SCAN with spin–orbit coupling, in the projected form, by second variation, summed by tetrahedra, without the spins' canting", "program": "dft", "known_error": "On 20 ferromagnetic metals in our tests, given their measured structures and orders, it had the measured easy direction for 16 and the anisotropy constant within a factor of two for 10, but another order can reverse its sign. r²SCAN has no unique form for spins that can tilt. On 60 random magnets with small cells, in the DFT code but with smearing, older PAW data and coarser k-meshes, the spin–orbit part in its multicollinear form, which we trust less, differed from the projected form's by a median of 21%, and had the other sign for 6."}, "notes": ["The anisotropy is for 0 K, and includes the dipolar energy. We haven't tested the orbital moments against measurements.", "An element's sites are numbered as they come in the structure.", "The remaining notes are on the crystal's structure and ground state.", "The magnetic orders were compared without spin–orbit coupling, which is strong on Rh, and can change which is lowest.", "r²SCAN can give a metal moments that are too large, or that the real one lacks, and can choose the wrong order."], "caution": "Some of these results are doubtful; see the notes after them.", "structure": {"cell": {"a": 10.956, "b": 3.731, "c": 5.815, "beta": 108.29}, "sites": [["Ni", "2a", 0, 0, 0], ["Ni", "4i", 0.222, 0, 0.3238], ["Ni", "4i", 0.3327, 0, 0.0035], ["Rh", "4i", 0.1201, 0, 0.6781], ["Pt", "4i", 0.4389, 0, 0.6745]], "relaxed_in": "r²SCAN", "starting_structure": "a calculated one from the Alexandria database"}, "values": {"anisotropy_constant_MJ_per_m3": 0.13, "anisotropy_energy_meV_per_magnetic_atom": 0.013, "easy_axis": "[1 0 0.56]", "hard_axis": "[0.01 0 1]", "direction_is_clear_of_the_k_point_error": false, "spin_magnetisation_T": 0.74, "orbital_moments_μB": {"spins along [1 0 0.56]": {"Ni1": 0.03, "Ni2": 0.055, "Ni3": 0.056, "Rh": 0.044, "Pt": 0.114}, "spins along b": {"Ni1": 0.051, "Ni2": 0.049, "Ni3": 0.043, "Rh": 0.065, "Pt": 0.112}}}, "ground_state": {"method": "r²SCAN", "program": "dft", "energy_above_hull_meV_per_atom": 29, "magnetic_order": "ferromagnetic"}, "notes_on_the_results": {"notes": ["Spin–orbit coupling is added to the collinear state by second variation. In r²SCAN the spin moments within atomic spheres are Ni1 0.96, Ni2 0.96, Ni3 1.02, Rh 0.92, Pt 0.40 μB. The magnetic atoms are taken to be those of Ni1, Ni2, Ni3 and Rh.", "The easiest direction comes out as [1 0 0.56]. Spins along b cost 0.0133 meV per magnetic atom more, and along [0.01 0 1], the hardest, 0.3232. The barrier between the first two is K = 0.132 MJ/m³, to within about 0.197 from the k-points and how they are summed. K is too near its error, so which direction is easier isn't settled.", "In meV per magnetic atom, the energy along b less that along [1 0 0.56] is made of −0.0259 from spin–orbit coupling in second variation with smearing, +0.0396 from removing the smearing and −0.0003 from the dipolar fields between the atoms (without a sample's shape). Half the change in each element's spin–orbit energy is Ni +0.0503, Rh −0.0226, Pt −0.0313. That splits what two elements cause together equally between them, and would add up to the first part if second order were exact. Here the shares add up to −0.0036, which is far from it, so they are at best a rough guide to which element causes the anisotropy.", "Orbital moments are means over a site's atoms, projected on orthogonalised (Löwdin) atomic orbitals, in second variation, and positive where parallel to the atom's spin.", "The anisotropy field 2|K|/M would be 0.45 T and the hardness 0.55, but no field, magnetic hardness or energy product is given as a value, since K's sign isn't settled.", "The elements' parts nearly cancel, so second variation may be far off a self-consistent result.", "The dipolar part is summed over the spin density of the run without spin–orbit coupling. It leaves out each atom's field on itself, taking an atom to be all the points that lie nearest to it.", "In its projected form, r²SCAN sees the spin density only along the direction that is being tested, so a tilt of the spins away from that direction has no exchange field. Symmetry lets the spins cant when they lie along some of these directions. The projected form leaves out the energy of that canting, which can exceed the whole anisotropy, and reverse its sign.", "The finest k-mesh has 11,340 points. The directions' energies are summed on it by tetrahedra, which have no smearing but converge more slowly with the k-mesh. The density, the spin and orbital moments and the elements' shares have a Gaussian smearing of 0.1 eV. The PAW data and the cutoff, of 627 eV, are the defaults of the DFT code."]}, "run_times": {"this_property": ["r²SCAN single point (9 atoms, 420 k-points, spin-polarised): 36 s on 8 vCPUs (Intel Xeon).", "NumPy and SciPy, dipolar sum over the spin density: 4 s on 8 vCPUs (Intel Xeon).", "r²SCAN single point with force-theorem magnetic anisotropy, continued from the converged state, 2 runs (9 atoms, 420 k-points, spin-polarised): 5.8 min (3,360-point k-mesh for the non-self-consistent bands) and 19 min (11,340-point k-mesh for the non-self-consistent bands) on 8 vCPUs (Intel Xeon).", "Together these used 3.4 vCPU-hours."]}}